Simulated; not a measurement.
{"formula": "K3CdB5O10", "space_group": "P2_1/c", "property": "relaxed structure and ground state", "method": {"name": "vdW-DF3-opt2", "program": "VASP 6.6.1", "in_general": "The crystal is relaxed with density functional theory in VASP, a plane-wave PAW code, using vdW-DF3-opt2, a nonlocal van der Waals functional, with spin. DFT starts from a learned potential's guess (PET-MAD or PET-OMat) where that lies near the starting structure, and from the starting structure too where the guess goes far. A few collinear magnetic orders are tried wherever a moment survives, and the relaxation keeps the starting symmetry unless such an order lowers it. All this is at 0 K, for perfectly ordered crystals, without zero-point energy, spin–orbit coupling or a Hubbard U. VASP gives the energies, forces and stresses, and our own optimiser moves the atoms and the cell, with the stress corrected for the finite cutoff."}, "values": {"volume_Å3_per_atom": 13.4, "density_g_per_cm3": 2.89, "formation_energy_eV_per_atom": -2.368, "band_gap_eV": 3.8, "least_direct_gap_eV": 3.86, "magnetic_order": "none"}, "structure": {"cell": {"a": 7.489, "b": 18.786, "c": 8.373, "beta": 120.14}, "sites": [["K", "4e", 0.1052, 0.0768, 0.1353], ["K", "4e", 0.1302, 0.0641, 0.6961], ["K", "4e", 0.3093, 0.7479, 0.0775], ["Cd", "4e", 0.4112, 0.5888, 0.3648], ["B", "4e", 0.0226, 0.1865, 0.3437], ["B", "4e", 0.2723, 0.2164, -0.0133], ["B", "4e", 0.3556, 0.5717, 0.987], ["B", "4e", 0.3746, 0.5657, 0.7018], ["B", "4e", 0.3992, 0.1551, 0.5506], ["O", "4e", 0.0661, 0.2403, 0.8815], ["O", "4e", 0.1634, 0.6675, 0.2923], ["O", "4e", 0.1773, 0.1375, 0.4473], ["O", "4e", 0.2742, 0.5451, 0.0853], ["O", "4e", 0.2793, 0.5458, 0.8046], ["O", "4e", 0.3225, 0.5287, 0.5452], ["O", "4e", 0.3019, 0.1458, 0.0024], ["O", "4e", 0.4289, 0.2331, 0.5647], ["O", "4e", 0.5025, 0.6252, 0.0509], ["O", "4e", 0.5076, 0.6233, 0.7617]], "relaxed_in": "vdW-DF3-opt2", "starting_structure": "a measured one from the Crystallography Open Database", "before_relaxation": {"space_group": "P2_1/c", "cell": {"a": 7.671, "b": 19.177, "c": 8.287, "beta": 120.98}, "sites": [["K", "4e", 0.1346, 0.0781, 0.1411], ["K", "4e", 0.1557, 0.0655, 0.7015], ["K", "4e", 0.2741, 0.7474, 0.0544], ["Cd", "4e", 0.3726, 0.5973, 0.3479], ["B", "4e", 0.0626, 0.1896, 0.3656], ["B", "4e", 0.309, 0.2165, 0.0004], ["B", "4e", 0.3367, 0.5742, 0.9767], ["B", "4e", 0.3502, 0.5694, 0.6865], ["B", "4e", 0.4313, 0.1584, 0.5632], ["O", "4e", 0.108, 0.2398, 0.8995], ["O", "4e", 0.1278, 0.6717, 0.2573], ["O", "4e", 0.213, 0.1415, 0.4584], ["O", "4e", 0.2631, 0.5475, 0.0768], ["O", "4e", 0.2666, 0.5473, 0.794], ["O", "4e", 0.2968, 0.5353, 0.5273], ["O", "4e", 0.3392, 0.1478, 0.0156], ["O", "4e", 0.4624, 0.2343, 0.5782], ["O", "4e", 0.4744, 0.6282, 0.0375], ["O", "4e", 0.4754, 0.6268, 0.7457]]}}, "measured": ["Measured at an unlisted temperature: a = 7.671 Å, b = 19.177 Å, c = 8.287 Å and β = 120.98° (Yu et al., Journal of Solid State Chemistry, 2011; COD 1563216). The relaxed volume is 2.5% smaller. In the measured cell, the relaxed fractional coordinates put the farthest atom 0.30 Å from its measured place."], "notes_on_the_results": {"notes": ["Relaxed K₃CdB₅O₁₀: space group P2_1/c, 76 atoms in the primitive cell, 13.40 Å³ per atom, 2.89 g/cm³", "Neighbours: K1 and K3 have 8 O (7 at 2.60 to 3.01 and 1 at 3.40 to 3.44 Å) [more O from 3.66 Å]. K2 has 7 O at 2.67 to 3.08 Å [1 more O at 3.61 Å]. Cd has 5 O (4 at 2.14 to 2.24 and 1 at 2.81 Å) [2 more O at 3.09 to 3.11 Å]. B1, B2, B3 and B4 have 3 O at 1.33 to 1.42 Å. B5 has 4 O (1 at 1.47, 1 at 1.48 and 2 at 1.49 Å). O1 has 2 B at 1.41 Å (120° apart) and 2 K at 3.01 and 3.44 Å. O2 has 1 B at 1.33 Å, 1 Cd at 2.21 Å (B–O–Cd 142°) and 3 K (1 at 2.61, 1 at 2.92 and 1 at 2.95 Å). O3, O8, O9 and O10 have 2 B at 1.38 to 1.49 Å (124 to 126° apart) and 2 K at 2.64 to 2.93 Å. O4 and O7 have 1 B at 1.34 Å, 1 Cd at 2.14 to 2.19 Å (B–O–Cd 114 to 128°) and 2 K at 2.60 to 2.77 Å. O5 has 2 B at 1.42 Å (121° apart) and 3 K (1 at 2.68, 1 at 3.08 and 1 at 3.40 Å). O6 has 1 B at 1.36 Å, 2 Cd at 2.24 and 2.81 Å and 3 K (1 at 2.90, 1 at 2.92 and 1 at 3.07 Å). The shortest K–B distance is 2.96 Å, Cd–B 2.99 Å, K–Cd 3.42 Å, K–K 3.52 Å and Cd–Cd 3.87 Å.", "Formation energy: −2.368 eV per atom, from bcc K (space group Im-3m), hcp Cd (space group P6_3/mmc), α-rhombohedral B (space group R-3m) and O₂ molecules.", "Magnetism: no moments survive from a start with parallel spins.", "Band gap (vdW-DF3-opt2): 3.80 eV, indirect, from a point near k = (0.33, 0, −0.33) to Γ. The least direct gap is 3.86 eV, at Γ. Here k is in the reciprocal axes of the conventional cell."]}, "run_times": {"this_calculation": ["The learned potential PET-MAD, first guess at the structure, which DFT may not use (76 atoms): 24 s on 4 vCPUs (Intel Xeon).", "VASP, vdW-DF3-opt2 single point, 2 runs (76 atoms): 20 min (24 k-points) and 34 min (9 k-points, spin-polarised, light settings) on 32 vCPUs (AMD EPYC).", "The learned potential PET-OMat, finite-difference Hessian to precondition DFT's relaxation (76 atoms): 23 s on 4 vCPUs (Intel Xeon).", "VASP, vdW-DF3-opt2 relaxation (76 atoms, 9 k-points, 7 steps): 92 min on 32 vCPUs (AMD EPYC).", "VASP, vdW-DF3-opt2 single point with band energies (76 atoms, 10 k-points, bands at 58 k-points): 45 min on 32 vCPUs (Intel Xeon).", "Together these used 102 vCPU-hours."]}}